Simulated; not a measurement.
{"series": "Responses to fields and strains: AlN with 8 X on cation sites, in a cell of 48 formula units, as a film at +2% strain", "what_changes": "the element X", "about": "These values are gathered from the members' own records, and the series may have further members that aren't given here. A pair of members is compared in the methods that have both. The methods disagree on it if two put it in opposite orders, each by more than any stated margin, and it's otherwise too close to tell if one is within that margin. Signs are counted likewise. A percentage is null where the mean size is within the margin. Agreement between methods doesn't show that they're right.", "quantities": [{"quantity": "the wurtzite phase's static permittivity along c", "methods_and_checks": ["DFT, for one domain at 0 K, from structures that the learned potential PET-MAD proposed. Each functional has its own relaxations. Against measurements, the static permittivity of stress-free cells in r²SCAN+rVV10 had errors of −35 to +15% (9 values) in AlN and its alloys."], "members": [{"member": "Sc", "r²SCAN+rVV10": 11.93, "r²SCAN": 11.92, "PBEsol": 12.88, "LDA": 12.64}, {"member": "B", "r²SCAN+rVV10": 10.24, "r²SCAN": 10.3, "PBEsol": 10.83, "LDA": 10.5}, {"member": "Y", "r²SCAN+rVV10": 11.93, "r²SCAN": 11.97, "PBEsol": 12.89, "LDA": 12.56}, {"member": "Gd", "r²SCAN+rVV10": 11.95, "r²SCAN": 11.99, "PBEsol": 12.86, "LDA": 12.55}, {"member": "La", "r²SCAN+rVV10": 13.41, "r²SCAN": 13.49, "PBEsol": 14.44, "LDA": 14.09}, {"member": "Lu", "r²SCAN+rVV10": 11.49, "r²SCAN": 11.51, "PBEsol": 12.37, "LDA": 12.09}, {"member": "In", "r²SCAN+rVV10": 10.21, "r²SCAN": 10.23, "PBEsol": 10.93, "LDA": 10.6}], "agreement": {"margin": 0.05, "all methods": {"on_each_member's_sign": {"agree": 7, "disagree": 0}, "on_each_pair's_order": {"agree": 17, "disagree": 2, "too_close_to_tell": 2}}, "r²SCAN against r²SCAN+rVV10": {"on_each_member's_sign": {"agree": 7, "disagree": 0}, "on_each_pair's_order": {"agree": 17, "disagree": 0, "too_close_to_tell": 4}, "mean_difference": 0.0357, "mean_absolute_difference_as_percent_of_the_mean_size": 0.3, "mean_absolute_difference_in_changes_between_members_as_percent_of_their_mean_size": 2.7}, "PBEsol against r²SCAN+rVV10": {"on_each_member's_sign": {"agree": 7, "disagree": 0}, "on_each_pair's_order": {"agree": 17, "disagree": 0, "too_close_to_tell": 4}, "mean_difference": 0.863, "mean_absolute_difference_as_percent_of_the_mean_size": 7.4, "mean_absolute_difference_in_changes_between_members_as_percent_of_their_mean_size": 13.9}, "LDA against r²SCAN+rVV10": {"on_each_member's_sign": {"agree": 7, "disagree": 0}, "on_each_pair's_order": {"agree": 17, "disagree": 0, "too_close_to_tell": 4}, "mean_difference": 0.553, "mean_absolute_difference_as_percent_of_the_mean_size": 4.8, "mean_absolute_difference_in_changes_between_members_as_percent_of_their_mean_size": 14.6}}}, {"quantity": "the wurtzite phase's e33, in C/m²", "methods_and_checks": ["DFT, for one domain at 0 K, from structures that the learned potential PET-MAD proposed. Each functional has its own relaxations. Against measurements, the constants e of stress-free cells in r²SCAN+rVV10 had errors of −13 to +24% (14 values) in AlN and its alloys."], "members": [{"member": "Sc", "r²SCAN+rVV10": 2.57, "r²SCAN": 2.48, "PBEsol": 2.72, "LDA": 2.85}, {"member": "B", "r²SCAN+rVV10": 1.83, "r²SCAN": 1.78, "PBEsol": 1.97, "LDA": 2.03}, {"member": "Y", "r²SCAN+rVV10": 2.15, "r²SCAN": 2.09, "PBEsol": 2.32, "LDA": 2.39}, {"member": "Gd", "r²SCAN+rVV10": 1.96, "r²SCAN": 1.91, "PBEsol": 2.13, "LDA": 2.2}, {"member": "La", "r²SCAN+rVV10": 1.5, "r²SCAN": 1.44, "PBEsol": 1.68, "LDA": 1.73}, {"member": "Lu", "r²SCAN+rVV10": 2.33, "r²SCAN": 2.27, "PBEsol": 2.47, "LDA": 2.57}, {"member": "In", "r²SCAN+rVV10": 1.74, "r²SCAN": 1.69, "PBEsol": 1.78, "LDA": 1.84}], "agreement": {"margin": 0.015, "all methods": {"on_each_member's_sign": {"agree": 7, "disagree": 0}, "on_each_pair's_order": {"agree": 21, "disagree": 0}}, "r²SCAN against r²SCAN+rVV10": {"on_each_member's_sign": {"agree": 7, "disagree": 0}, "on_each_pair's_order": {"agree": 21, "disagree": 0}, "mean_difference": -0.06, "mean_absolute_difference_as_percent_of_the_mean_size": 3.0, "mean_absolute_difference_in_changes_between_members_as_percent_of_their_mean_size": 3.2}, "PBEsol against r²SCAN+rVV10": {"on_each_member's_sign": {"agree": 7, "disagree": 0}, "on_each_pair's_order": {"agree": 21, "disagree": 0}, "mean_difference": 0.141, "mean_absolute_difference_as_percent_of_the_mean_size": 7.0, "mean_absolute_difference_in_changes_between_members_as_percent_of_their_mean_size": 10.8}, "LDA against r²SCAN+rVV10": {"on_each_member's_sign": {"agree": 7, "disagree": 0}, "on_each_pair's_order": {"agree": 21, "disagree": 0}, "mean_difference": 0.219, "mean_absolute_difference_as_percent_of_the_mean_size": 10.9, "mean_absolute_difference_in_changes_between_members_as_percent_of_their_mean_size": 13.4}}}, {"quantity": "the wurtzite phase's d33 with its plane clamped, in pm/V", "methods_and_checks": ["DFT, for one domain at 0 K, from structures that the learned potential PET-MAD proposed. Each functional has its own relaxations. Against measurements, the constants d of stress-free cells in r²SCAN+rVV10 had errors of −22 to +28% (9 values) in AlN and its alloys."], "members": [{"member": "Sc", "r²SCAN+rVV10": 11.08, "r²SCAN": 10.6, "PBEsol": 13.27, "LDA": 13.48}, {"member": "B", "r²SCAN+rVV10": 5.15, "r²SCAN": 5.02, "PBEsol": 6.0, "LDA": 5.94}, {"member": "Y", "r²SCAN+rVV10": 8.34, "r²SCAN": 8.13, "PBEsol": 10.03, "LDA": 9.85}, {"member": "Gd", "r²SCAN+rVV10": 7.28, "r²SCAN": 7.1, "PBEsol": 8.79, "LDA": 8.62}, {"member": "La", "r²SCAN+rVV10": 5.36, "r²SCAN": 5.19, "PBEsol": 6.62, "LDA": 6.48}, {"member": "Lu", "r²SCAN+rVV10": 9.37, "r²SCAN": 9.1, "PBEsol": 11.11, "LDA": 11.06}, {"member": "In", "r²SCAN+rVV10": 5.6, "r²SCAN": 5.44, "PBEsol": 6.18, "LDA": 6.07}], "agreement": {"margin": 0.05, "all methods": {"on_each_member's_sign": {"agree": 7, "disagree": 0}, "on_each_pair's_order": {"agree": 20, "disagree": 1}}, "r²SCAN against r²SCAN+rVV10": {"on_each_member's_sign": {"agree": 7, "disagree": 0}, "on_each_pair's_order": {"agree": 21, "disagree": 0}, "mean_difference": -0.229, "mean_absolute_difference_as_percent_of_the_mean_size": 3.1, "mean_absolute_difference_in_changes_between_members_as_percent_of_their_mean_size": 4.6}, "PBEsol against r²SCAN+rVV10": {"on_each_member's_sign": {"agree": 7, "disagree": 0}, "on_each_pair's_order": {"agree": 20, "disagree": 1}, "mean_difference": 1.4, "mean_absolute_difference_as_percent_of_the_mean_size": 18.8, "mean_absolute_difference_in_changes_between_members_as_percent_of_their_mean_size": 24.7}, "LDA against r²SCAN+rVV10": {"on_each_member's_sign": {"agree": 7, "disagree": 0}, "on_each_pair's_order": {"agree": 20, "disagree": 1}, "mean_difference": 1.33, "mean_absolute_difference_as_percent_of_the_mean_size": 17.9, "mean_absolute_difference_in_changes_between_members_as_percent_of_their_mean_size": 28.0}}}, {"quantity": "the wurtzite phase's thickness coupling kt², in %", "methods_and_checks": ["DFT, for one domain at 0 K, from structures that the learned potential PET-MAD proposed. Each functional has its own relaxations. Against measurements, the coupling of stress-free cells in r²SCAN+rVV10 had errors of −4 to +94% (7 values) in AlN and its alloys."], "members": [{"member": "Sc", "r²SCAN+rVV10": 21.2, "r²SCAN": 20.0, "PBEsol": 24.1, "LDA": 25.5}, {"member": "B", "r²SCAN+rVV10": 9.4, "r²SCAN": 8.9, "PBEsol": 11.0, "LDA": 11.5}, {"member": "Y", "r²SCAN+rVV10": 14.5, "r²SCAN": 13.9, "PBEsol": 16.9, "LDA": 17.4}, {"member": "Gd", "r²SCAN+rVV10": 11.9, "r²SCAN": 11.3, "PBEsol": 14.1, "LDA": 14.6}, {"member": "La", "r²SCAN+rVV10": 6.3, "r²SCAN": 5.9, "PBEsol": 8.0, "LDA": 8.2}, {"member": "Lu", "r²SCAN+rVV10": 17.6, "r²SCAN": 16.8, "PBEsol": 20.1, "LDA": 21.0}, {"member": "In", "r²SCAN+rVV10": 9.7, "r²SCAN": 9.2, "PBEsol": 10.2, "LDA": 10.6}], "agreement": {"margin": 0.15, "all methods": {"on_each_member's_sign": {"agree": 7, "disagree": 0}, "on_each_pair's_order": {"agree": 20, "disagree": 1}}, "r²SCAN against r²SCAN+rVV10": {"on_each_member's_sign": {"agree": 7, "disagree": 0}, "on_each_pair's_order": {"agree": 21, "disagree": 0}, "mean_difference": -0.657, "mean_absolute_difference_as_percent_of_the_mean_size": 5.1, "mean_absolute_difference_in_changes_between_members_as_percent_of_their_mean_size": 4.7}, "PBEsol against r²SCAN+rVV10": {"on_each_member's_sign": {"agree": 7, "disagree": 0}, "on_each_pair's_order": {"agree": 20, "disagree": 1}, "mean_difference": 1.97, "mean_absolute_difference_as_percent_of_the_mean_size": 15.2, "mean_absolute_difference_in_changes_between_members_as_percent_of_their_mean_size": 14.7}, "LDA against r²SCAN+rVV10": {"on_each_member's_sign": {"agree": 7, "disagree": 0}, "on_each_pair's_order": {"agree": 20, "disagree": 1}, "mean_difference": 2.6, "mean_absolute_difference_as_percent_of_the_mean_size": 20.1, "mean_absolute_difference_in_changes_between_members_as_percent_of_their_mean_size": 21.2}}}, {"quantity": "the wurtzite phase's C33, in GPa", "methods_and_checks": ["DFT, for one domain at 0 K, from structures that the learned potential PET-MAD proposed. Each functional has its own relaxations. Against measurements, the stiffness of stress-free cells in r²SCAN+rVV10 had errors of −16 to +14% (19 values) in AlN and its alloys."], "members": [{"member": "Sc", "r²SCAN+rVV10": 232.0, "r²SCAN": 234.0, "PBEsol": 205.0, "LDA": 211.0}, {"member": "B", "r²SCAN+rVV10": 355.0, "r²SCAN": 355.0, "PBEsol": 328.0, "LDA": 342.0}, {"member": "Y", "r²SCAN+rVV10": 258.0, "r²SCAN": 258.0, "PBEsol": 231.0, "LDA": 242.0}, {"member": "Gd", "r²SCAN+rVV10": 269.0, "r²SCAN": 269.0, "PBEsol": 243.0, "LDA": 255.0}, {"member": "La", "r²SCAN+rVV10": 280.0, "r²SCAN": 279.0, "PBEsol": 254.0, "LDA": 267.0}, {"member": "Lu", "r²SCAN+rVV10": 249.0, "r²SCAN": 249.0, "PBEsol": 223.0, "LDA": 232.0}, {"member": "In", "r²SCAN+rVV10": 310.0, "r²SCAN": 310.0, "PBEsol": 288.0, "LDA": 302.0}], "agreement": {"margin": 1.5, "all methods": {"on_each_member's_sign": {"agree": 7, "disagree": 0}, "on_each_pair's_order": {"agree": 21, "disagree": 0}}, "r²SCAN against r²SCAN+rVV10": {"on_each_member's_sign": {"agree": 7, "disagree": 0}, "on_each_pair's_order": {"agree": 21, "disagree": 0}, "mean_difference": 0.143, "mean_absolute_difference_as_percent_of_the_mean_size": 0.2, "mean_absolute_difference_in_changes_between_members_as_percent_of_their_mean_size": 1.8}, "PBEsol against r²SCAN+rVV10": {"on_each_member's_sign": {"agree": 7, "disagree": 0}, "on_each_pair's_order": {"agree": 21, "disagree": 0}, "mean_difference": -25.9, "mean_absolute_difference_as_percent_of_the_mean_size": 9.3, "mean_absolute_difference_in_changes_between_members_as_percent_of_their_mean_size": 3.5}, "LDA against r²SCAN+rVV10": {"on_each_member's_sign": {"agree": 7, "disagree": 0}, "on_each_pair's_order": {"agree": 21, "disagree": 0}, "mean_difference": -14.6, "mean_absolute_difference_as_percent_of_the_mean_size": 5.2, "mean_absolute_difference_in_changes_between_members_as_percent_of_their_mean_size": 9.7}}}]}